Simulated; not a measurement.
{"formula": "Ag2PdP2O7", "space_group": "C2/c", "property": "lattice thermal conductivity", "of": {"temperature_K": 600}, "method": {"name": "the phonons' Boltzmann equation by relaxation times, with three-phonon and isotope scattering, and wave-like tunnelling between branches, on forces from r²SCAN", "program": "The DFT code and phono3py 4.13, with our own scripts for the force constants", "known_error": "In our tests near 300 K, some in PBEsol, crystals that were too anharmonic for this method or had imaginary modes came out at 0.3 to 4 times the measured value."}, "notes": ["Wavevectors q are in the reciprocal axes of the conventional cell.", "The remaining notes are on the crystal's structure and ground state.", "r²SCAN puts Cu's and Ag's filled d levels too high, so such a compound's gap is typically 0.8 to 1.5 eV too narrow, and can close."], "caution": "Some of these results are doubtful; see the notes after them.", "structure": {"cell": {"a": 16.272, "b": 5.554, "c": 8.56, "beta": 120.67}, "sites": [["Ag", "8f", 0.2435, 0.2056, 0.291], ["Pd", "4a", 0, 0, 0], ["P", "8f", 0.1023, 0.3429, 0.849], ["O", "4e", 0, 0.5245, 0.25], ["O", "8f", 0.1061, 0.1908, 0.003], ["O", "8f", 0.1068, 0.1918, 0.7028], ["O", "8f", 0.1792, 0.4692, 0.424]], "relaxed_in": "r²SCAN", "starting_structure": "a measured one from the Crystallography Open Database"}, "values": {"conductivity_W_per_m_K": null}, "ground_state": {"method": "r²SCAN", "program": "dft", "energy_above_hull_meV_per_atom": 0, "magnetic_order": "none"}, "notes_on_the_results": {"notes": ["The conductivity isn't settled, since the fitted force constants give imaginary phonons, among them one of 3i cm⁻¹ at q = (0, 0, 1/6) (in the Brillouin zone of C2/c), with 58% of its kinetic energy on Ag, 18% on O and 15% on Pd, which may be the fit's error or a real instability.", "With the imaginary modes simply left out, phono3py gives 0.78 W/(m K) at 600 K, as a mean over directions, with principal values from 0.60 to 0.95. That is by relaxation times and tunnelling, and without four-phonon scattering. It may be far off, and counts as no value. In our test in DFT, five real crystals with modes of up to 110i cm⁻¹ came out at 0.3 to 1.9 times their measured conductivities.", "In its harmonic spectrum, by frozen waves, a mode at Γ or on the zone's boundary is too soft, beside the calculation's noise, to be sure of its frequency or that it's real."]}, "run_times": {"this_property": ["Drawing of randomly displaced supercells: 3 s on 4 vCPUs (AMD EPYC).", "r²SCAN single point, 74 runs: from 10 s (96 atoms, 3 k-points) to 71 s (120 atoms, 9 k-points) on 16 vCPUs, summing to 35 min.", "r²SCAN DFPT permittivity and Born charges with their ground state (24 atoms, 50 k-points, further k-points of its own for the field's response): 45 s on 16 vCPUs (AMD EPYC).", "phono3py, harmonic phonons, after a fit of force constants to given forces (24 atoms, 270 q-points): 3.1 min on 16 vCPUs (Intel Xeon).", "phono3py, phonon Boltzmann transport by relaxation times with three-phonon scattering, after a fit of force constants to given forces (24 atoms, 270 q-points): 6.3 min on 16 vCPUs (Intel Xeon).", "Together these used 12 vCPU-hours."]}}